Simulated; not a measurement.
{"formula": "LaRuZn4", "space_group": "Pmma", "property": "Mössbauer parameters", "of": {"nucleus": "99Ru"}, "method": {"name": "r²SCAN", "program": "dft", "known_error": "In our tests its isomer shifts missed 11 measured ones by 0.06 mm/s on average, of a range of 1.9."}, "notes": ["The parameters are for atoms at rest. Velocities are for the γ ray of 89.4 keV. The coupling is eQVzz, for the excited level's tabulated quadrupole moment Q of +231 mb (Stone, IAEA, INDC(NDS)-0833, 2021).", "The isomer shift is against Ru metal, from the density at the nucleus by a straight line that is fitted to the measured shifts of 11 sites. Four of those are complex ions, which we calculated in salts of our own choice. We haven't compared this nucleus's calculated couplings with measured ones."], "structure": {"cell": {"a": 7.934, "b": 4.108, "c": 6.731}, "sites": [["La", "2e", 0.25, 0, 0.4077], ["Ru", "2e", 0.25, 0, 0.7748], ["Zn", "2a", 0, 0, 0], ["Zn", "2f", 0.25, 0.5, 0.034], ["Zn", "4j", 0.0479, 0.5, 0.7214]], "relaxed_in": "r²SCAN", "starting_structure": "a calculated one from the Alexandria database"}, "values": {"sites": {"Ru": {"isomer_shift_mm_per_s": -0.46, "quadrupole_coupling_mm_per_s": 0.97, "Vzz_1e21_V_per_m2": 12.5, "asymmetry": 0.64, "Vzz_axis": "along c (towards a neighbouring La)"}}}, "ground_state": {"method": "r²SCAN", "program": "dft", "energy_above_hull_meV_per_atom": 43, "magnetic_order": "none"}, "notes_on_the_results": {"notes": ["By Löwdin's projections, Ru's d orbitals hold 7.98 electrons, and dxy + dx²−y² − (dxz + dyz)/2 − dz² is +0.05, with z along the axis of Vzz. These counts move charge from anions to cations, so they compare only between sites with like neighbours, and to about 0.03 electron. A positive imbalance makes Vzz more positive, but uneven p orbitals, which aren't counted, often outweigh it."]}, "run_times": {"this_property": ["r²SCAN single point with electric field gradients, 2 runs (12 atoms): 13 s (420 k-points) and 22 s (840 k-points) on 16 vCPUs (AMD EPYC).", "r²SCAN single point (12 atoms, 420 k-points): 18 s on 16 vCPUs (AMD EPYC).", "Together these used 14 vCPU-minutes."]}}